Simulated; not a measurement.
{"formula": "Be2SnGeP4", "space_group": "I-4", "property": "point defect", "of": {"defect": "Be vacancy", "site": ["Be", "2c", 0, 0.5, 0.25]}, "method": {"name": "HSE06 supercell at one k-point, with the atoms held where r²SCAN left them after a search in PBEsol, and corrected for its size", "program": "VASP 6.6.1, with our DFT code for the band gap and the permittivities, and pydefect 0.10.1 for the correction"}, "notes": ["At a charge of 0 or above, the vacancy's holes can bond the anions around it in many ways. So further starting structures brought those anions together, or moved one towards the empty site. The most promising new structures, if any, were also relaxed in r²SCAN, and count where it finds them clearly lower. A still lower one isn't ruled out.", "The remaining notes are on the crystal's structure and ground state.", "The gap in r²SCAN is typically 20 to 30% too narrow, by our tests."], "caution": "Some of these results are doubtful; see the notes after them.", "values": {"host_band_gap_eV": 1.63, "stable_charges": [2, 1, -2], "further_charges_may_be_stable": true, "transition_levels": [{"charges": "+2/+1", "above_valence_band_eV": 0.42, "below_conduction_band_eV": 1.21}, {"charges": "+1/-2", "above_valence_band_eV": 0.75, "below_conduction_band_eV": 0.88}]}, "structure": {"cell": {"a": 5.298, "c": 10.646}, "sites": [["Be", "2a", 0, 0, 0], ["Be", "2c", 0, 0.5, 0.25], ["Sn", "2b", 0, 0, 0.5], ["Ge", "2d", 0, 0.5, 0.75], ["P", "8g", 0.2121, 0.235, 0.1302]], "relaxed_in": "r²SCAN", "starting_structure": "a calculated one from the Open Quantum Materials Database"}, "ground_state": {"method": "r²SCAN", "program": "our DFT code", "energy_above_hull_meV_per_atom": 15, "magnetic_order": "none"}, "notes_on_the_results": {"notes": ["Charges from +2 to −2 were calculated, in a supercell of 48 atoms whose images lie 9.9 Å apart. There, at one mean-value k-point, away from Γ, VASP relaxed 30 defect structures with PBEsol, and then, with r²SCAN, the best at each charge that the defect held. A relaxation stops, often at its first step in the second functional, once it is predicted to gain under 4 meV more in the first or 8 meV in the second, and that gain is counted. One that runs out of steps may have up to 50 meV left. The size correction (after Kumagai and Oba) uses a static permittivity of 11.3 to 11.4 by axis. Of two sites it is on the one that is lowest at a charge of −2, by 0.09 eV in PBEsol. Its other charges were started only there, and on another site its levels may differ.", "VASP then ran HSE06 on five of the defect's structures and on the perfect cell, with the atoms held. Those are the states that were stable in r²SCAN or might become so, and the hybrid hasn't tested any other charge. The valence-band top is the perfect cell's highest level, moved by r²SCAN's step from its k-point to the true top, and the gap of 1.6 eV is HSE06's by our DFT code. These values leave out spin–orbit coupling, which narrows the ground state's gap by 0.03 eV.", "As the Fermi level rises through the gap, the defect's charge goes from +2 to +1, then −2. (+2/+1) lies 0.42 eV above the valence-band top and 1.21 eV below the conduction-band bottom. (+1/−2) lies 0.75 eV above the valence-band top and 0.88 eV below the conduction-band bottom. It takes more than one electron at once, but there the charge 0 lies 0.02 eV higher and −1 lies 0.05 eV higher, so near that a negative U isn't shown.", "Counting from the valence-band top, the study from r²SCAN's energies, in the same gap, has (+2/+1) at 0.34 eV; (+1/−1) at 0.71 eV; (−1/−2) at 0.77 eV.", "At a charge of −2, its 4 nearest P (at first 2.20 Å away) move about 0.05 Å inwards. At a charge of +1, with one unpaired electron and 50% of the atoms' spin on one Ge and one Sn, one P atom nearby moves 2.1 Å, into the empty site, and then has 3 P at 2.24 to 2.29 Å. At a charge of +2, one P atom nearby moves 2.2 Å, into the empty site, and then has 3 P at 2.22 to 2.26 Å.", "At a charge of +1 and +2 it has in effect become P on Be's site beside a vacancy of P. No barrier to that change was calculated, so a plain vacancy may persist, with other levels. Only the nearest neighbours are listed, so longer bonds may be left out."], "on_the_method": {"known_error": "This sort of defect wasn't checked systematically, but donors' levels deeper than 0.1 eV were 0.3 eV from measured ones on average, and anion vacancies' 0.5 eV."}}, "run_times": {"this_property": ["Our DFT code, r²SCAN single point (8 atoms, 75 k-points): 8 s on 4 vCPUs (Intel Xeon Platinum 8259CL).", "Our DFT code, HSE06 single point with band energies, 2 runs (8 atoms, 5×5×5 k-mesh): 53 s (bands at 1 k-point) and 65 s (bands at 3 k-points) on 16 vCPUs (Intel Xeon).", "Our DFT code, r²SCAN single point with band energies (8 atoms, 128 k-points, bands at 4 k-points): 6 s on 4 vCPUs (AMD EPYC).", "Our DFT code, r²SCAN DFPT Γ-point phonons, permittivity and Born charges with their ground state (8 atoms, 144 k-points, further k-points of its own for the field's response): 26 s on 16 vCPUs (AMD EPYC).", "pydefect, finite-size charge corrections, 31 runs: 1 to 3 s each on 4 vCPUs, summing to 67 s.", "Its runs, timed or not, include those on the perfect crystal, and the semilocal search for the defect's structures."]}}